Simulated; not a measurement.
{"formula": "BaSb3", "space_group": "C2/m", "property": "electric field gradients and quadrupole couplings", "method": {"name": "r²SCAN+rVV10", "program": "dft", "known_error": "In our tests on 74 crystals, 83 quadrupole couplings of various elements lay typically 10% from the measured ones, and within 25% four times in five, though small ones can be far off."}, "notes": ["The gradients are for atoms at rest. Vzz is the tensor's principal value of largest size. A coupling is the size of eQVzz/h, for the isotope's tabulated quadrupole moment Q (Stone, IAEA, INDC(NDS)-0833, 2021). A site's number counts its element's sites in the structure's order.", "Spin–orbit coupling is left out, which can move the gradients at and beside Sb. In our tests it moved some heavy elements' by next to nothing, and Bi's in Bi₂Se₃ by over half."], "caution": "Some of these results are doubtful; see the notes after them.", "values": {"sites": {"Ba": {"Vzz_1e21_V_per_m2": 3.15, "asymmetry": 0.73, "isotope": "137Ba", "quadrupole_coupling_size_MHz": 18.0, "highest_NQR_line_MHz": 9.75}, "Sb1": {"Vzz_1e21_V_per_m2": -21.7, "asymmetry": 0.21, "Vzz_axis": "at 60° to its shortest bond (to Sb)", "isotope": "121Sb", "quadrupole_coupling_size_MHz": 285, "highest_NQR_line_MHz": 84.8}, "Sb2": {"Vzz_1e21_V_per_m2": -43.3, "asymmetry": 0.4, "Vzz_axis": "at 88° to its shortest bond (to Sb)", "isotope": "121Sb", "quadrupole_coupling_size_MHz": 568, "highest_NQR_line_MHz": 166}}}, "structure": {"cell": {"a": 10.832, "b": 8.56, "c": 6.502, "beta": 112.53}, "sites": [["Ba", "4i", 0.1637, 0, 0.323], ["Sb", "4i", 0.4877, 0, 0.7732], ["Sb", "8j", 0.138, 0.2217, 0.7984]], "relaxed_in": "r²SCAN+rVV10", "starting_structure": "a calculated one from the Materials Project"}, "ground_state": {"method": "r²SCAN+rVV10", "program": "dft", "energy_above_hull_meV_per_atom": 0, "magnetic_order": "none"}, "notes_on_the_results": {"notes": ["By Löwdin's projections, Sb1's p orbital along the axis of Vzz holds 1.24 electrons, and the two across it 0.98 each on average; Sb2's p orbital along the axis of Vzz holds 1.47 electrons, and the two across it 1.00 each on average. These counts move charge from anions to cations, so they compare only between sites with like neighbours, and to about 0.03 electron. They can explain a change of tens of percent in a gradient, but no smaller one.", "At Ba, a coarser mesh of k-points may change the gradient by up to a quarter, or by 0.04 × 10²¹ V/m² where it is small."]}, "run_times": {"this_property": ["r²SCAN+rVV10 single point with electric field gradients, 2 runs (8 atoms): 23 s (704 k-points) and 26 s (1,573 k-points) on 16 vCPUs (AMD EPYC).", "r²SCAN+rVV10 single point (8 atoms, 336 k-points): 17 s on 16 vCPUs (Intel Xeon).", "Together these used 18 vCPU-minutes."]}}